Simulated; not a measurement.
{"material": "amorphous Mg₀.₈Ti₀.₂O₁.₂ on GaN", "family": "amorphous insulators on GaN and silicon carbide", "design": {"channel": "GaN", "host": "Mg", "guest": "Ti", "share": 0.2, "nitrogen": 0}, "what": "one cell of amorphous Mg₀.₈Ti₀.₂O₁.₂", "formula": "Mg44Ti11O66", "method": "Quenched from the melt with the learned potential PET-MAD, which also gave the vibrations, and relaxed with its cell in r²SCAN (our DFT code). The gap with vibrations is from one snapshot, so its difference from the gap at rest is noisy. A gap is at Γ. It passes over one filled level for every 20 anions, and up to as many empty ones that are spread over fewer than ten atoms. The optical permittivity is from r²SCAN in VASP.", "check_against_measurements": {"summary": "Barriers for holes were compared with 18 photoemission values from three groups, mostly of simple oxides on GaN. A change of insulator within one group's values was 0.63 eV off, against 1.03 eV for predicting no change, but among the metal oxides alone it was hardly better than predicting no change. Barriers for electrons failed the same check (1.6 eV off, no better than no change), and oxynitrides, the interface's own dipole and the other properties are unchecked.", "properties": {"barrier for holes": {"bar": "missed, with an error in a change of 0.63 eV, where 0.5 was allowed and predicting no change gives 1.03", "least_change_taken_as_resolved": "0.65 eV"}}, "failed": {"barrier for electrons": "an error in a change of 1.63 eV, against a bar of 0.50 and 1.60 for predicting no change"}}, "known_limit": "Against 12 measured cases on GaN and SiC, ten of this method's conduction edges were within about 0.8 eV, as often high as low. MgO's was about 3 eV too low, and that of an oxide of Al and Ti 1.5 eV too high. So a change in the barrier for electrons between insulators was no better than predicting none.", "caveats": ["By our own rule, a cell is partly crystallised if its cations' strongest Bragg peak is over half a perfect crystal's. Glassy ones have 0.15 to 0.4 of it, and some lie between.", "The hybrid's gaps of these glasses can miss those of real films by about 2 eV either way. Silica's is 9.9 eV against a measured 8.9 (Afanas'ev and Stesmans, 2000), and MgO's barriers on GaN are 2.3 eV for holes and 0.1 for electrons, against a measured 1.2 and 2.8 (Supardan and colleagues, 2019)."], "quench_ps": 13.8, "partly_crystallised": false, "density_g_cm3": 3.07, "optical_permittivity_zz": 3.222, "gap_ev": {"r2scan": 3.643, "hse06": 4.919, "dielectric_dependent_pbe0": 6.018, "dielectric_dependent_pbe0_with_vibrations": 5.952}, "cations": {"Mg": {"anions_around": 4.682, "median_bond_angstrom": 2.039}, "Ti": {"anions_around": 4.636, "median_bond_angstrom": 1.85}}, "largest_force_left_ev_angstrom": 0.038, "structure_from_learned_potential": {"lattice_angstrom": [[11.303, 0.0, 0.0], [0.0, 11.303, 0.0], [0.0, 0.0, 11.303]], "sites_fractional": [["O", 0.4508, 0.0061, 0.7259], ["Ti", 0.0139, 0.5988, 0.2504], ["O", 0.4594, 0.4123, 0.832], ["O", 0.6661, 0.1292, 0.4024], ["Mg", 0.7692, 0.7785, 0.2624], ["O", 0.4892, 0.9467, 0.9753], ["Mg", 0.8508, 0.3389, 0.1716], ["O", 0.8234, 0.2805, 0.5577], ["Mg", 0.9436, 0.1526, 0.4773], ["O", 0.8367, 0.0499, 0.5798], ["O", 0.8041, 0.5108, 0.4605], ["O", 0.4051, 0.1262, 0.1829], ["Mg", 0.324, 0.277, 0.2315], ["O", 0.6894, 0.453, 0.7131], ["Mg", 0.6291, 0.9302, 0.1095], ["O", 0.7904, 0.9199, 0.1699], ["Mg", 0.375, 0.1041, 0.0111], ["Mg", 0.2191, 0.761, 0.1856], ["Mg", 0.1521, 0.9142, 0.9642], ["Mg", 0.3742, 0.4218, 0.6913], ["Mg", 0.654, 0.5384, 0.5604], ["Ti", 0.6966, 0.6318, 0.9809], ["Mg", 0.1955, 0.7849, 0.4696], ["Mg", 0.3398, 0.5581, 0.1072], ["O", 0.0417, 0.7684, 0.2181], ["Mg", 0.3473, 0.9919, 0.2939], ["Mg", 0.8932, 0.9796, 0.8396], ["O", 0.9947, 0.375, 0.9146], ["Mg", 0.1039, 0.8344, 0.6985], ["O", 0.6373, 0.7483, 0.0761], ["O", 0.2826, 0.8601, 0.5958], ["Mg", 0.043, 0.9092, 0.331], ["O", 0.631, 0.9172, 0.5812], ["O", 0.6471, 0.4744, 0.0101], ["Ti", 0.5517, 0.1093, 0.2681], ["O", 0.0443, 0.002, 0.4791], ["Mg", 0.929, 0.4215, 0.5343], ["Mg", 0.4159, 0.149, 0.6183], ["O", 0.4343, 0.5217, 0.3672], ["O", 0.6512, 0.6813, 0.3448], ["O", 0.1157, 0.6728, 0.7848], ["O", 0.0368, 0.5613, 0.407], ["Mg", 0.8341, 0.0917, 0.1933], ["Mg", 0.7366, 0.2993, 0.3916], ["O", 0.4186, 0.6211, 0.9675], ["O", 0.657, 0.1177, 0.1559], ["O", 0.8938, 0.2287, 0.3133], ["O", 0.2228, 0.8725, 0.3298], ["O", 0.1498, 0.2721, 0.1576], ["O", 0.8411, 0.818, 0.4213], ["O", 0.3754, 0.7171, 0.7563], ["Mg", 0.0642, 0.326, 0.3108], ["Mg", 0.7435, 0.5439, 0.3058], ["O", 0.2484, 0.7841, 0.0108], ["O", 0.2064, 0.4877, 0.9422], ["O", 0.8571, 0.6343, 0.2144], ["O", 0.7609, 0.2667, 0.8192], ["Ti", 0.135, 0.1093, 0.1768], ["O", 0.9603, 0.5222, 0.6717], ["Ti", 0.5614, 0.0338, 0.8523], ["Mg", 0.9226, 0.8984, 0.5542], ["Mg", 0.3326, 0.8881, 0.7643], ["Ti", 0.4675, 0.379, 0.4336], ["O", 0.255, 0.6273, 0.5124], ["Mg", 0.214, 0.0408, 0.4883], ["Ti", 0.9033, 0.246, 0.9052], ["Mg", 0.0999, 0.4098, 0.0569], ["O", 0.2213, 0.0263, 0.0743], ["O", 0.612, 0.375, 0.5027], ["O", 0.0455, 0.7582, 0.55], ["O", 0.5425, 0.1754, 0.9169], ["O", 0.001, 0.0192, 0.1988], ["O", 0.7104, 0.9685, 0.8353], ["O", 0.9885, 0.1283, 0.8367], ["Ti", 0.2022, 0.3114, 0.5455], ["O", 0.2819, 0.2047, 0.8994], ["Mg", 0.6071, 0.3439, 0.892], ["Mg", 0.2529, 0.5333, 0.3618], ["Mg", 0.8069, 0.5763, 0.7475], ["Mg", 0.1678, 0.1285, 0.7969], ["O", 0.1841, 0.5764, 0.2056], ["O", 0.644, 0.6789, 0.8344], ["O", 0.8501, 0.6271, 0.915], ["Mg", 0.5597, 0.3928, 0.1552], ["Mg", 0.9418, 0.8696, 0.1158], ["O", 0.7061, 0.3909, 0.2447], ["Mg", 0.8924, 0.6637, 0.4987], ["O", 0.9894, 0.4406, 0.1908], ["O", 0.4812, 0.7594, 0.4929], ["Mg", 0.1057, 0.6004, 0.609], ["O", 0.2174, 0.1658, 0.6203], ["O", 0.8681, 0.2102, 0.0562], ["O", 0.6027, 0.1727, 0.6488], ["Mg", 0.4523, 0.9205, 0.5518], ["Mg", 0.2587, 0.6547, 0.8945], ["O", 0.9833, 0.8797, 0.9565], ["Mg", 0.4966, 0.5877, 0.8208], ["O", 0.3844, 0.3118, 0.5637], ["O", 0.3911, 0.3908, 0.1111], ["Mg", 0.72, 0.8175, 0.7338], ["O", 0.4937, 0.2846, 0.3091], ["O", 0.2461, 0.3604, 0.3842], ["Ti", 0.3859, 0.6807, 0.5962], ["O", 0.3938, 0.0541, 0.4667], ["Mg", 0.4858, 0.6893, 0.3266], ["Ti", 0.6857, 0.065, 0.5496], ["Ti", 0.7092, 0.3024, 0.6642], ["O", 0.1953, 0.4301, 0.6598], ["Mg", 0.6741, 0.7813, 0.4831], ["O", 0.0492, 0.2996, 0.4896], ["Mg", 0.9688, 0.737, 0.8643], ["Mg", 0.0819, 0.483, 0.8087], ["O", 0.9113, 0.8465, 0.7293], ["O", 0.2043, 0.1123, 0.3193], ["O", 0.4753, 0.5509, 0.6259], ["Mg", 0.4375, 0.7743, 0.0406], ["O", 0.1804, 0.9535, 0.8008], ["O", 0.7433, 0.6856, 0.6145], ["O", 0.3863, 0.7091, 0.1958], ["O", 0.5254, 0.9477, 0.2654], ["Mg", 0.3361, 0.3626, 0.9436]]}, "structure_after_r2scan": {"lattice_angstrom": [[11.257, 0.106, -0.047], [0.106, 11.387, 0.153], [-0.047, 0.153, 11.195]], "sites_fractional": [["O", 0.4478, 0.0039, 0.7265], ["Ti", 0.0155, 0.6011, 0.2496], ["O", 0.4604, 0.4094, 0.8342], ["O", 0.6678, 0.1285, 0.4054], ["Mg", 0.7621, 0.7793, 0.2613], ["O", 0.4898, 0.9449, 0.9768], ["Mg", 0.8512, 0.3408, 0.1718], ["O", 0.8251, 0.2805, 0.5606], ["Mg", 0.9449, 0.1522, 0.4815], ["O", 0.8377, 0.05, 0.5864], ["O", 0.8089, 0.513, 0.4611], ["O", 0.4036, 0.1284, 0.1832], ["Mg", 0.3229, 0.2774, 0.2315], ["O", 0.6924, 0.4525, 0.7123], ["Mg", 0.6247, 0.9297, 0.108], ["O", 0.7867, 0.9232, 0.1674], ["Mg", 0.3759, 0.1055, 0.0095], ["Mg", 0.2211, 0.7623, 0.1823], ["Mg", 0.1493, 0.9165, 0.9635], ["Mg", 0.3764, 0.4214, 0.6901], ["Mg", 0.6572, 0.5403, 0.5565], ["Ti", 0.7012, 0.6303, 0.9845], ["Mg", 0.1965, 0.7853, 0.4682], ["Mg", 0.342, 0.5565, 0.113], ["O", 0.043, 0.7707, 0.22], ["Mg", 0.3491, 0.992, 0.2929], ["Mg", 0.8932, 0.9813, 0.8323], ["O", 0.991, 0.3765, 0.91], ["Mg", 0.1041, 0.837, 0.6926], ["O", 0.6395, 0.7458, 0.0789], ["O", 0.2772, 0.8667, 0.5943], ["Mg", 0.0509, 0.9147, 0.3272], ["O", 0.6303, 0.9161, 0.5855], ["O", 0.6509, 0.4723, 0.0081], ["Ti", 0.552, 0.11, 0.2698], ["O", 0.0438, 0.001, 0.4787], ["Mg", 0.931, 0.42, 0.5384], ["Mg", 0.4154, 0.1476, 0.617], ["O", 0.4278, 0.5193, 0.3658], ["O", 0.6488, 0.6765, 0.3505], ["O", 0.1172, 0.6739, 0.781], ["O", 0.0457, 0.5619, 0.4074], ["Mg", 0.8326, 0.0929, 0.1921], ["Mg", 0.7375, 0.2955, 0.3922], ["O", 0.4181, 0.6165, 0.9695], ["O", 0.6561, 0.1296, 0.158], ["O", 0.8946, 0.2273, 0.3148], ["O", 0.2279, 0.8717, 0.3262], ["O", 0.149, 0.273, 0.1537], ["O", 0.8313, 0.8198, 0.4217], ["O", 0.3776, 0.7192, 0.7572], ["Mg", 0.0649, 0.3214, 0.3109], ["Mg", 0.7465, 0.5447, 0.3049], ["O", 0.2496, 0.7855, 0.0048], ["O", 0.2033, 0.4879, 0.9412], ["O", 0.8571, 0.6393, 0.2135], ["O", 0.7589, 0.2631, 0.8206], ["Ti", 0.1339, 0.1108, 0.1713], ["O", 0.9617, 0.5244, 0.6702], ["Ti", 0.5606, 0.0316, 0.8513], ["Mg", 0.9192, 0.8976, 0.5487], ["Mg", 0.3291, 0.8882, 0.7674], ["Ti", 0.469, 0.3781, 0.4328], ["O", 0.2581, 0.6289, 0.5144], ["Mg", 0.2152, 0.0368, 0.4928], ["Ti", 0.9037, 0.2469, 0.9048], ["Mg", 0.0944, 0.4116, 0.0545], ["O", 0.2222, 0.0263, 0.072], ["O", 0.6146, 0.3765, 0.5028], ["O", 0.0441, 0.7596, 0.5443], ["O", 0.5403, 0.1706, 0.9165], ["O", 0.0005, 0.0204, 0.1922], ["O", 0.7102, 0.9667, 0.8349], ["O", 0.9881, 0.1294, 0.8373], ["Ti", 0.2032, 0.3102, 0.5461], ["O", 0.2801, 0.2083, 0.8976], ["Mg", 0.6082, 0.3375, 0.8954], ["Mg", 0.2438, 0.5319, 0.367], ["Mg", 0.8086, 0.573, 0.7501], ["Mg", 0.1674, 0.13, 0.7966], ["O", 0.1842, 0.5788, 0.2034], ["O", 0.6433, 0.6789, 0.8385], ["O", 0.854, 0.6278, 0.9164], ["Mg", 0.5616, 0.3887, 0.1552], ["Mg", 0.9386, 0.8712, 0.1153], ["O", 0.7071, 0.3941, 0.2469], ["Mg", 0.8899, 0.6648, 0.5015], ["O", 0.9884, 0.4428, 0.1924], ["O", 0.4797, 0.7624, 0.4942], ["Mg", 0.1059, 0.6021, 0.6053], ["O", 0.2211, 0.1638, 0.6204], ["O", 0.8706, 0.214, 0.0582], ["O", 0.6022, 0.1717, 0.6501], ["Mg", 0.4511, 0.9206, 0.5551], ["Mg", 0.2583, 0.6536, 0.895], ["O", 0.9817, 0.8795, 0.9549], ["Mg", 0.5009, 0.5815, 0.8263], ["O", 0.3862, 0.3119, 0.5637], ["O", 0.3922, 0.3896, 0.1118], ["Mg", 0.7211, 0.8159, 0.7347], ["O", 0.4943, 0.2828, 0.311], ["O", 0.2412, 0.3578, 0.3819], ["Ti", 0.3881, 0.6808, 0.5995], ["O", 0.3958, 0.0554, 0.4646], ["Mg", 0.4824, 0.6854, 0.3307], ["Ti", 0.6854, 0.0632, 0.5548], ["Ti", 0.7071, 0.3034, 0.6626], ["O", 0.1963, 0.4285, 0.6579], ["Mg", 0.6691, 0.7828, 0.4842], ["O", 0.0489, 0.2974, 0.4924], ["Mg", 0.9709, 0.7382, 0.8633], ["Mg", 0.0829, 0.4835, 0.8062], ["O", 0.9106, 0.8464, 0.7262], ["O", 0.199, 0.1086, 0.3175], ["O", 0.4778, 0.5504, 0.6279], ["Mg", 0.441, 0.769, 0.038], ["O", 0.1758, 0.9557, 0.7979], ["O", 0.742, 0.6841, 0.6171], ["O", 0.3879, 0.7086, 0.1946], ["O", 0.5305, 0.9495, 0.2652], ["Mg", 0.3337, 0.3634, 0.9449]]}, "run_times": ["r²SCAN and HSE06 on the channel's crystal in our DFT code (4 atoms): 11 s on 16 vCPUs (Intel Xeon).", "melt, quench and vibrations of the glass with PET-MAD, 6 runs (121 atoms): 2,128 to 2,316 s each on 4 vCPUs (Intel Xeon).", "r²SCAN relaxation of the glass in our DFT code, 6 runs (121 atoms): 123 to 531 s each on 16 vCPUs (AMD EPYC, Intel Xeon).", "levels of the glass in our DFT code, once with HSE06 and twice with dielectric-dependent PBE0, 6 runs (121 atoms): 325 to 591 s each on 16 vCPUs (AMD EPYC, Intel Xeon).", "melt and quench of the insulator on the channel with PET-MAD, 10 runs (309 atoms): 730 to 3,149 s each on 16 vCPUs (AMD EPYC, Intel Xeon).", "r²SCAN relaxation of the stack in our DFT code, 10 runs (399 atoms): 461 to 1,202 s each on 16 vCPUs (AMD EPYC, Intel Xeon)."]}